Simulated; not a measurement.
{"formula": "SnB2O3F2", "space_group": "P31m", "property": "dielectric response", "method": {"name": "r²SCAN perturbation theory, at 0 K", "program": "dft", "known_error": "In our tests against measurements, in r²SCAN, electronic permittivities of main-group and closed-shell compounds were typically 4% too high (65 crystals), and static ones under 20 were 4% off (85, mostly measured at room temperature)."}, "notes": ["The indices and the reflectance, at normal incidence, hold well below the gap and above the vibrations, and the polarisability is by Clausius and Mossotti's relation. A single permittivity is a mean over directions, and the single index and the reflectance follow from the mean electronic permittivity. The principal indices are listed lowest first, and the birefringence is their spread.", "Tensors have x along a and y in the plane of a and b, and a Born tensor is that of the atom at its site's listed position, with a row for each direction of the field.", "The listed frequencies are harmonic, at Γ and transverse, with each degenerate set given once. Stability away from Γ wasn't calculated.", "The static permittivity is for a cell that keeps its shape, so it leaves out any part from a piezoelectric strain.", "The values leave out spin–orbit coupling.", "The remaining notes are on the crystal's structure and ground state.", "The gap in r²SCAN is typically 20 to 30% too narrow, by our tests."], "structure": {"cell": {"a": 4.509, "c": 4.78}, "sites": [["Sn", "1a", 0, 0, 0], ["B", "2b", "1/3", "2/3", 0.3987], ["O", "3c", 0.3941, 0, 0.2948], ["F", "2b", "1/3", "2/3", 0.6945]], "relaxed_in": "r²SCAN", "starting_structure": "a calculated one from the Open Quantum Materials Database"}, "values": {"static_permittivity": 10.8, "electronic_permittivity": 3.26, "ionic_permittivity": 7.56, "refractive_index": 1.8, "principal_refractive_indices": [1.783, 1.816, 1.816], "birefringence": 0.033, "reflectance_below_the_gap": 0.082, "electronic_polarisability_Å3_per_formula_unit": 8.63, "static_permittivity_tensor": [[12.1, 0, 0], [0, 12.1, 0], [0, 0, 8.17]], "electronic_permittivity_tensor": [[3.3, 0, 0], [0, 3.3, 0], [0, 0, 3.18]], "born_charges_e": [{"site": "Sn", "mean": 3.15, "tensor": [[3.21, 0, 0], [0, 3.21, 0], [0, 0, 3.04]]}, {"site": "B", "mean": 2.61, "tensor": [[2.61, -0.29, 0], [0.29, 2.61, 0], [0, 0, 2.6]]}, {"site": "O", "mean": -1.95, "tensor": [[-2.0, 0, -0.7], [0, -2.35, 0], [-0.58, 0, -1.5]]}, {"site": "F", "mean": -1.26, "tensor": [[-0.96, 0.04, 0], [-0.04, -0.96, 0], [0, 0, -1.87]]}], "infrared_active_frequencies_cm-1": [125, 184, 212, 324, 394, 520, 732, 743, 891, 963, 1043], "permittivity_that_each_adds": [4.7, 1.25, 0.08, 0.0, 0.06, 0.01, 0.02, 0.25, 0.6, 0.26, 0.34], "other_optical_frequencies_cm-1": [448, 897, 977], "highest_polar_longitudinal_frequency_cm-1": 1203}, "ground_state": {"method": "r²SCAN", "program": "dft", "energy_above_hull_meV_per_atom": 0, "magnetic_order": "none"}, "notes_on_the_results": {"notes": ["Of the 7.56 that the ions add to the mean permittivity, 4.70 comes from the vibration at 125 cm⁻¹ (kinetic energy 46% Sn, 27% O and 17% F), 1.25 from that at 184 cm⁻¹ (46% Sn, 26% O and 22% F) and 0.60 from that at 891 cm⁻¹ (59% B and 41% O). The polar vibrations' mean frequency, weighted by what each adds and taken over inverse squares, is 149 cm⁻¹.", "The lowest optical vibration's kinetic energy is 46% Sn, 27% O and 17% F, and the highest one's 83% B and 12% F."]}, "run_times": {"this_property": ["r²SCAN DFPT Γ-point phonons, permittivity and Born charges with their ground state (8 atoms, 5×5×5 k-mesh): 27 s on 16 vCPUs (AMD EPYC)."]}}